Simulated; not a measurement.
{"formula": "CdGeAsP", "space_group": "I2_12_12_1", "property": "Raman spectrum", "method": {"name": "harmonic modes at Γ, from force constants, Born charges and Raman tensors by perturbation theory in r²SCAN, with Placzek's formula for a powder's areas at 532 nm and 300 K, off resonance", "program": "The DFT code, with our own scripts for the modes, their symmetries and their areas", "known_error": "In our tests on 40 insulators, half of 110 measured Raman lines were met within 1.4%, and nine in ten within 7%."}, "notes": ["Strongest means of largest area. Widths aren't calculated, and a narrow line may stand taller.", "Only a few kinds of bond are examined in naming a mode's motion, so it may also stretch others."], "caution": "Some of these results are doubtful; see the notes after them.", "structure": {"cell": {"a": 5.821, "b": 5.907, "c": 11.077}, "sites": [["Cd", "4c", 0, 0.25, 0.1162], ["Ge", "4c", 0, 0.25, 0.622], ["As", "4a", 0.2748, 0, 0.25], ["P", "4b", 0.25, 0.5369, 0]], "relaxed_in": "r²SCAN", "starting_structure": "a calculated one from the Materials Project"}, "values": {"lines_allowed_by_symmetry": 21, "strongest_line_cm-1": null, "strongest_line_percent_of_area": null, "strongest_line_efficiency_1e-9_per_cm_per_sr": null, "total_efficiency_1e-9_per_cm_per_sr": null, "lines": [{"frequency_cm-1": 54, "symmetry": "B2", "area_percent_of_strongest": null, "kinetic_energy_and_motion": "Cd 70%, As 16%"}, {"frequency_cm-1": 57, "symmetry": "B3", "area_percent_of_strongest": null, "kinetic_energy_and_motion": "Cd 73%"}, {"frequency_cm-1": 78, "symmetry": "A", "area_percent_of_strongest": null, "kinetic_energy_and_motion": "Cd 79%"}, {"frequency_cm-1": 79, "symmetry": "B1", "area_percent_of_strongest": null, "kinetic_energy_and_motion": "Cd 44%, Ge 35%, As 17%"}, {"frequency_cm-1": 100, "symmetry": "B2", "area_percent_of_strongest": null, "kinetic_energy_and_motion": "As 37%, Ge 35%, Cd 28%"}, {"frequency_cm-1": 113, "symmetry": "B3", "area_percent_of_strongest": null, "kinetic_energy_and_motion": "Ge 53%, Cd 31%, P 16%"}, {"frequency_cm-1": 160, "symmetry": "B3", "area_percent_of_strongest": null, "kinetic_energy_and_motion": "Cd 42%, Ge 35%, As 21%"}, {"frequency_cm-1": 172, "symmetry": "B2", "area_percent_of_strongest": null, "kinetic_energy_and_motion": "Ge 56%, Cd 32%"}, {"frequency_cm-1": 195, "symmetry": "A", "area_percent_of_strongest": null, "kinetic_energy_and_motion": "As 58%, Ge 24%, Cd 18%"}, {"frequency_cm-1": 199, "symmetry": "B1", "area_percent_of_strongest": null, "kinetic_energy_and_motion": "As 85%"}, {"frequency_cm-1": 201, "symmetry": "B2", "area_percent_of_strongest": null, "kinetic_energy_and_motion": "As 70%, Cd 30%"}, {"frequency_cm-1": 231, "symmetry": "A", "area_percent_of_strongest": null, "kinetic_energy_and_motion": "Ge 59%, As 30%; stretches Ge–As"}, {"frequency_cm-1": 237, "symmetry": "B1", "area_percent_of_strongest": null, "kinetic_energy_and_motion": "As 69%, Ge 22%; stretches Ge–As"}, {"frequency_cm-1": 260, "symmetry": "B3", "area_percent_of_strongest": null, "kinetic_energy_and_motion": "Ge 51%, As 39%; stretches Ge–As"}, {"frequency_cm-1": 269, "symmetry": "B2", "area_percent_of_strongest": null, "kinetic_energy_and_motion": "As 50%, Ge 49%; stretches Ge–As"}, {"frequency_cm-1": 272, "symmetry": "B3", "area_percent_of_strongest": null, "kinetic_energy_and_motion": "P 79%"}, {"frequency_cm-1": 281, "symmetry": "B1", "area_percent_of_strongest": null, "kinetic_energy_and_motion": "P 92%"}, {"frequency_cm-1": 334, "symmetry": "B2", "area_percent_of_strongest": null, "kinetic_energy_and_motion": "P 71%, Ge 26%; stretches Ge–P"}, {"frequency_cm-1": 334, "symmetry": "A", "area_percent_of_strongest": null, "kinetic_energy_and_motion": "P 88%; stretches Ge–P"}, {"frequency_cm-1": 354, "symmetry": "B1", "area_percent_of_strongest": null, "kinetic_energy_and_motion": "P 83%, Ge 15%; stretches Ge–P"}, {"frequency_cm-1": 355, "symmetry": "B3", "area_percent_of_strongest": null, "kinetic_energy_and_motion": "P 76%, Ge 24%; stretches Ge–P"}], "optical_modes_by_where_symmetry_allows_them": {"Raman": "4A", "Raman and infrared": "5B1 + 6B2 + 6B3"}, "mean_electronic_permittivity": 12.39}, "ground_state": {"method": "r²SCAN", "program": "dft", "energy_above_hull_meV_per_atom": 6, "magnetic_order": "none"}, "notes_on_the_results": {"notes": ["In r²SCAN the least direct gap is only 0.67 eV, under our limit of 0.7 eV, below which a response of third order depends strongly on the gap, and may not be converged. So the lines' areas are unsettled, and nothing that rests on them counts as a value.", "By the unsettled areas, the line of largest area, at 231 cm⁻¹ and of symmetry A, has an efficiency of 3991 × 10⁻⁹ per cm and steradian, and 24% of the area of all the transverse lines. Together, they have 16622 × 10⁻⁹ per cm and steradian.", "In the vibration at 231 cm⁻¹, with the largest move of an atom taken as 0.1 Å, the first-order changes of length include +0.02 Å for Ge–P (2.35 Å long), −0.10 Å for Ge–As (2.43 Å long), +0.05 Å for Cd–P (2.58 Å long) and +0.04 Å for Cd–As (2.63 Å long).", "With a least direct gap of only 0.67 eV in r²SCAN, the Raman strengths are rough, and in our test a gap of 1.2 eV gave ZnO the wrong strongest line. They grow fast as a gap narrows, so any error in the gap shows in them, and a laser of 2.33 eV that is near the real gap, or above it, gives other strengths, by resonance.", "Polar modes are given at their transverse frequencies, with only the Raman area that is scattered within about 15 cm⁻¹ of those. Their longitudinal and oblique waves scatter at other frequencies, up to 367 cm⁻¹, and are left out of the lines, the total and the shares.", "A separate calculation of its harmonic spectrum, by frozen waves, found no imaginary mode at its own wavevectors.", "The remaining notes are on the crystal's structure and ground state.", "At its size, the gap in r²SCAN is typically 20 to 40% too narrow, by our tests, and can be under half the real one."]}, "run_times": {"this_property": ["r²SCAN DFPT Γ-point phonons, permittivity and Born charges with their ground state (8 atoms, 200 k-points, further k-points of its own for the field's response): 2.5 min on 16 vCPUs (AMD EPYC).", "r²SCAN DFPT Raman tensors and χ⁽²⁾ with their ground state (8 atoms, 4×4×4 k-mesh, 7×7×7 k-mesh for the density and further k-points of its own for the field's response): 22 min on 16 vCPUs (AMD EPYC).", "Together these used 6.4 vCPU-hours."]}}